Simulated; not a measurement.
{"formula": "K3Tl3PtO8", "space_group": "R-3m", "property": "spin–orbit splittings at the band edges", "method": {"name": "r²SCAN with spin–orbit coupling", "program": "dft", "known_error": "In our tests on 11 semiconductors with no atom heavier than tellurium, r²SCAN's split-off energies were typically 5% under the measured ones (in Carrier and Wei, arXiv:cond-mat/0403409), while its gaps are usually too narrow, and its spin splittings have had only one test against measurement (Sakano et al., arXiv:1205.3005)."}, "notes": ["The bands, and so the gap, were made self-consistent with spin–orbit coupling, with no atom moved.", "The crystal has an inversion, which with time reversal keeps every level twofold, so no band's spins are split.", "Coordinates of k are in the reciprocal axes of the conventional cell.", "The remaining notes are on the crystal's structure and ground state.", "In our tests on compounds of Rh, Ir, Pd, Pt or Au with oxygen or a halogen, the gap in r²SCAN was typically 30 to 50% narrower than HSE06's, which may itself be too wide.", "With spin–orbit coupling a gap in r²SCAN is usually too narrow, so it needn't be nearer the real one than the gap without."], "structure": {"cell": {"a": 6.751, "c": 18.43}, "sites": [["K", "9d", 0.5, 0, 0.5], ["Tl", "9e", 0.5, 0, 0], ["Pt", "3a", 0, 0, 0], ["O", "6c", 0, 0, 0.2681], ["O", "18h", 0.1473, 0.8527, 0.0582]], "relaxed_in": "r²SCAN", "starting_structure": "a guess, made by putting other elements into another crystal's structure, and relaxing or resizing it with learned potentials"}, "values": {"r²SCAN_gap_without_the_coupling_eV": 1.36, "r²SCAN_gap_with_the_coupling_eV": 1.24, "valence_top_at": "zone-boundary point k = (0, 0, 1.5)", "conduction_bottom_at": "Γ", "valence_spin_splitting_meV": 0, "valence_spin_splitting_coefficient_α_eV_Å": 0, "conduction_spin_splitting_meV": 0, "conduction_spin_splitting_coefficient_α_eV_Å": 0}, "ground_state": {"method": "r²SCAN", "program": "dft", "energy_above_hull_meV_per_atom": 0, "magnetic_order": "none"}, "notes_on_the_results": {"notes": ["Without the coupling, the valence edge at the zone-boundary point k = (0, 0, 1.5) has three levels within 278 meV. With it, the second pair of levels there lies 211 meV lower than the first, and the third 455 meV lower. The closest fit to one threefold level has a split-off energy of 268 meV, with the reverse of the coupling's sign in p orbitals. That doesn't count as a value, since without the coupling another level lies 607 meV lower, and the coupling here may be strong enough to mingle the two.", "Without the coupling, the conduction edge isn't a threefold level that lies clear of the other bands, so it gets no split-off energy."]}, "run_times": {"this_property": ["r²SCAN+SOC single point with band energies (15 atoms, 50 k-points, with a search for the band edges over many further k-points): 11 s on 16 vCPUs (AMD EPYC)."]}}